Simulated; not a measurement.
{"formula": "Gd2W4O15", "space_group": "P2_1/c", "property": "surface energy and band edges", "of": {"face": "(0 0 1)", "termination": "O, with Gd at 0.16 Å and O at 1.18 Å beneath it as cut"}, "method": {"name": "r²SCAN on a slab, with HSE06 for the band edges that are marked so", "program": "dft", "known_error": "Magnets with a gap are untested, and on ten faces of other crystals ionisation energies were on average 0.8 eV too low in r²SCAN and 0.4 eV off in HSE06, and up to 1.7 and 1.1 too low."}, "notes": ["The slab was started in the crystal's magnetic order, and no other was tried at the face.", "The band edges are the crystal's own, and leave out the face's states in the gap.", "The moments are sizes, for each element's outermost atoms, however deep those lie. Each is within a sphere whose radius is about 0.4 of its atom's shortest bond, so a change in that bond at the face changes the value by that alone.", "The cut isn't flat, but goes round some atoms.", "The cut breaks 9.1 Gd–O (2.30 to 2.32 Å) bonds per nm², for the two new faces together.", "The slab's atoms weren't shaken in DFT, so any distortion that orders the orbitals at the face may have been missed. In our tests with a U on six faces whose ions have a choice of orbitals, shaking lowered two surface energies, by 12 and 23%.", "The slab is bare and stoichiometric. A learned potential (PET-OMat, with Tb for Gd) chose its cut and starting positions, from which r²SCAN relaxed it, with its middle held. A reconstruction may have been missed.", "The values leave out spin–orbit coupling.", "The remaining notes are on the crystal's structure and ground state.", "In a wide-gap oxide of Ti, V, Nb, Ta, Mo or W, the gap in r²SCAN is typically 0 to 15% below the measured edge of absorption, by our tests.", "r²SCAN can choose the wrong magnetic order, or give one to a crystal that really has none."], "caution": "Some of these results are doubtful; see the notes after them.", "values": {"surface_energy_J_per_m2": 0.89, "ionisation_energy_eV": 6.29, "electron_affinity_eV": 1.89, "ionisation_energy_hse06_eV": 7.0, "electron_affinity_hse06_eV": 1.53, "gap_at_face_eV": 3.8, "empty_surface_states_below_conduction_bottom_eV": 0.61, "tensile_surface_stress_averaged_over_directions_N_per_m": -0.3, "outer_atoms_move_out_from_slab_middle_A": {"O": 0.1}, "moment_within_spheres_of_topmost_atoms_μB": {"Gd": 6.76}, "their_moment_within_spheres_in_the_crystal_μB": {"Gd": 6.87}}, "structure": {"cell": {"a": 6.79, "b": 9.753, "c": 10.765, "beta": 105.64}, "sites": [["Gd", "4e", 0.2893, 0.0239, 0.7234], ["W", "4e", 0.1137, 0.0971, 0.1534], ["W", "4e", 0.4172, 0.7456, 0.9887], ["O", "2a", 0, 0, 0], ["O", "4e", 0.0567, 0.03, 0.2919], ["O", "4e", 0.1104, 0.2227, 0.6469], ["O", "4e", 0.2463, 0.6336, 0.3862], ["O", "4e", 0.2833, 0.6546, 0.0824], ["O", "4e", 0.3749, 0.0584, 0.1783], ["O", "4e", 0.3789, 0.1664, 0.9031], ["O", "4e", 0.4837, 0.1296, 0.6049]], "relaxed_in": "r²SCAN", "starting_structure": "a calculated one from the Materials Project", "slab": {"atoms": 84, "thickness_A": 20.7, "surface_cell": {"a": 6.79, "b": 9.75, "gamma": 90.0}}}, "ground_state": {"method": "r²SCAN", "program": "dft", "energy_above_hull_meV_per_atom": 24, "magnetic_order": "antiferromagnetic", "kind_of_order_is_decided_in_this_method": false}, "notes_on_the_results": {"notes": ["The surface stress isn't converged with thickness: a thinner slab gives -0.5 N/m.", "Another cut of this face, which the learned potential puts about as low or lower, wasn't calculated to the end or failed a check.", "The remaining notes are on the crystal's structure and ground state.", "The magnetic order is undecided, since the lowest states are too close to rank with confidence."]}, "run_times": {"this_property": ["The learned potential PET-OMat, first guess at the structure, which DFT may not use (42 atoms): 14 s on 4 vCPUs (AMD EPYC).", "The learned potential PET-OMat, screening and relaxations of candidate slabs, 4 runs: from 3.2 min (at most 96 atoms, 1 face) to 17 min (at most 200 atoms, 7 faces) on 16 vCPUs, summing to 40 min.", "r²SCAN relaxation in a fixed cell (84 atoms, 6 k-points, spin-polarised, cell with vacuum, 8 steps): 9 s on one H100 GPU.", "r²SCAN relaxation in a fixed cell, 5 runs (6 k-points, spin-polarised, cell with vacuum): from 1.8 min (42 atoms, 7 steps) to 12 min (126 atoms, 7 steps) on 16 vCPUs, summing to 28 min.", "r²SCAN single point, 4 runs (spin-polarised): from 64 s (42 atoms, 18 k-points) to 4.0 min (84 atoms, 6 k-points, cell with vacuum) on 4 vCPUs, summing to 9.8 min.", "r²SCAN single point, 2 runs (spin-polarised, cell with vacuum): 7 s (126 atoms, 6 k-points) and 10 s (84 atoms, 9 k-points) on one H100 GPU.", "r²SCAN single point, 9 runs (spin-polarised): from 37 s (84 atoms, 4 k-points, cell with vacuum) to 16 min (84 atoms, 48 k-points, cell with vacuum) on 16 vCPUs, summing to 38 min.", "r²SCAN single point with band energies, 3 runs (bands at 17 k-points, spin-polarised, cell with vacuum): from 4.4 min (84 atoms, 9 k-points) to 23 min (126 atoms, 6 k-points) on 16 vCPUs, summing to 34 min.", "r²SCAN single point with band energies (42 atoms, 12 k-points, bands at 1 k-point, spin-polarised): 2.6 min on 4 vCPUs (AMD EPYC 7R32).", "HSE06 single point with band energies (42 atoms, 12 k-points, bands at 2 k-points, spin-polarised): 2.0 min on 32 vCPUs (Intel Xeon).", "HSE06 single point, 3 runs (spin-polarised, cell with vacuum): from 3.0 min (42 atoms, 4 k-points) to 5.8 min (84 atoms, 2 k-points) on 16 vCPUs, summing to 14 min.", "Together these used 43 vCPU-hours and 26 s of an H100.", "These runs were for 4 cuts of its faces together."]}}